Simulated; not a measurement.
{"formula": "LaMg3Bi3", "space_group": "P6_3/m", "property": "electric field gradients and quadrupole couplings", "method": {"name": "r²SCAN+rVV10", "program": "dft", "known_error": "In our tests on 74 crystals, 83 quadrupole couplings of various elements lay typically 10% from the measured ones, and within 25% four times in five, though small ones can be far off."}, "notes": ["The gradients are for atoms at rest. Vzz is the tensor's principal value of largest size. A coupling is the size of eQVzz/h, for the isotope's tabulated quadrupole moment Q (Stone, IAEA, INDC(NDS)-0833, 2021, and for Bi arXiv:2503.19488). The gradients are calculated with harder PAW data than usual, which can change the gradients at elements other than Bi by about a tenth.", "Spin–orbit coupling is left out, which can move the gradients at and beside Bi. In our tests it moved some heavy elements' by next to nothing, and Bi's in Bi₂Se₃ by over half.", "The remaining notes are on the crystal's structure and ground state.", "The ground state's two gaps alone don't show whether spin–orbit coupling has inverted the bands.", "Without spin–orbit coupling, the gap in r²SCAN+rVV10 of a compound of Pb, Bi or Po can be far wider than the real one, as it is in PbTe and Bi₂Te₃.", "With spin–orbit coupling a gap in r²SCAN+rVV10 is usually too narrow, unless the bands are inverted, so it needn't be nearer the real one than the gap without."], "caution": "The crystal's structure or ground state is in some doubt; see the notes after the results.", "values": {"sites": {"La": {"Vzz_1e21_V_per_m2": -9.05, "asymmetry": 0.0, "isotope": "139La", "quadrupole_coupling_size_MHz": 45.1, "highest_NQR_line_MHz": 9.66}, "Mg": {"Vzz_1e21_V_per_m2": 1.03, "asymmetry": 0.56, "isotope": "25Mg", "quadrupole_coupling_size_MHz": 4.95, "highest_NQR_line_MHz": 1.41}, "Bi": {"Vzz_1e21_V_per_m2": 12.7, "asymmetry": 0.17, "Vzz_axis": "at right angles to c", "isotope": "209Bi", "quadrupole_coupling_size_MHz": 129, "highest_NQR_line_MHz": 21.5}}}, "structure": {"cell": {"a": 11.534, "c": 4.54}, "sites": [["La", "2c", "1/3", "2/3", 0.25], ["Mg", "6h", 0.4073, 0.0438, 0.25], ["Bi", "6h", 0.4294, 0.3026, 0.25]], "relaxed_in": "r²SCAN+rVV10", "starting_structure": "a calculated one from the Alexandria database"}, "ground_state": {"method": "r²SCAN+rVV10", "program": "dft", "energy_above_hull_meV_per_atom": 116, "magnetic_order": "none"}, "notes_on_the_results": {"notes": ["By Löwdin's projections, Bi's p orbital along the axis of Vzz holds 1.55 electrons, and the two across it 1.50 each on average. These counts move charge from anions to cations, so they compare only between sites with like neighbours, and to about 0.03 electron. In our tests an imbalance of under 0.2 electron followed the gradient poorly.", "The remaining notes are on the crystal's structure and ground state.", "The crystal lies 116 meV per atom above another structure of this formula, one built by analogy with a form of AcMg₃Bi₃, in space group R-3."]}, "run_times": {"this_property": ["r²SCAN+rVV10 single point with electric field gradients (14 atoms, 128 k-points, 800 eV cutoff): 25 s on 16 vCPUs (AMD EPYC).", "r²SCAN+rVV10 single point (14 atoms, 128 k-points): 14 s on 16 vCPUs (Intel Xeon).", "Together these used 10 vCPU-minutes."]}}